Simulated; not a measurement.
{"formula": "Hf2TaNi9", "space_group": "P4/mmm", "property": "relaxed structure and formation energy", "method": {"name": "r²SCAN", "program": "dft", "known_error": "On alloys and other crystals with few anions or none in our tests, it missed measured formation enthalpies by 0.05 eV per atom and volumes by 1.5% on average. Its competing phases and elements may have used any of our builds. Put on one zero, their energies agreed within 0.13 meV per atom in nine of ten, but about one magnetic run in fifty ended in another state."}, "notes": ["A learned potential took the relaxation's first steps, and DFT finished it. No distortion of lower symmetry was looked for, except any that an order of spins or orbitals brings, so the crystal may be unstable against one.", "The values with spin–orbit coupling rest on a further run, with no atom moved. All the others leave it out.", "The hull is built from a list of measured and predicted phases of these elements, in the same method. Most of those were relaxed by a learned potential and then loosely by DFT, which in a few left the potential's cell as it was.", "In our tests the cohesive energies of 22 transition metals missed by 0.4 eV per atom on average, and a compound carries its elements' errors in proportion.", "The states at the Fermi level are averaged over about 0.1 eV.", "A label such as Ni1 counts that element's sites, in the structure's order.", "The formation energy is relative to hcp Hf, bcc Ta and ferromagnetic fcc Ni.", "Our list of phases has no other structure of this formula, so none was compared."], "values": {"formation_energy_eV_per_atom": -0.363, "energy_above_hull_meV_per_atom": 85, "cohesive_energy_eV_per_atom": 5.58, "band_gap_eV": 0.0, "states_at_fermi_level_per_eV_per_atom": 0.87, "unenhanced_sommerfeld_coefficient_mJ_per_K2_per_mol_of_atoms": 2.06, "density_g_per_cm3": 11.83, "volume_Å3_per_atom": 12.47, "magnetic_order": "none", "formation_energy_with_spin_orbit_eV_per_atom": -0.372, "band_gap_with_spin_orbit_eV": 0.0, "dimensions_of_bonding": 3, "is_polar": false, "nearest_neighbours_Å": {"Ni–Ni": 2.56, "Ta–Ni": 2.56, "Hf–Ni": 2.6}, "neighbours": {"Hf": "12 Ni (4 at 2.60, 4 at 2.61 and 4 at 2.64 Å) [cuboctahedron]", "Ta": "12 Ni (8 at 2.56 and 4 at 2.60 Å) [cuboctahedron]", "Ni1": "8 Ni at 2.56 Å and 4 Ta at 2.60 Å [cuboctahedron]", "Ni2": "8 Ni (4 at 2.60 and 4 at 2.63 Å) and 4 Hf at 2.61 Å [cuboctahedron]", "Ni3": "4 Hf at 2.60 Å and 8 Ni (4 at 2.62 and 4 at 2.63 Å) [cuboctahedron]", "Ni4": "2 Ta at 2.56 Å, 8 Ni (2 at 2.56, 4 at 2.60 and 2 at 2.62 Å) and 2 Hf at 2.64 Å [cuboctahedron]"}, "shortest_distances_of_other_pairs_Å": {"Hf–Ta": 3.67, "Hf–Hf": 3.68, "Ta–Ta": 3.68}, "lowest_mixture_of_other_formulas": [{"formula": "HfNi3", "space_group": "P6_3/mmc", "share_of_atoms": 0.667, "formation_energy_eV_per_atom": -0.501}, {"formula": "TaNi3", "space_group": "I4/mmm", "share_of_atoms": 0.333, "formation_energy_eV_per_atom": -0.341, "structure_is_from": "the Materials Project"}], "energy_above_that_mixture_meV_per_atom": 85}, "structure": {"cell": {"a": 3.681, "c": 11.044}, "sites": [["Hf", "2g", 0, 0, 0.3323], ["Ta", "1a", 0, 0, 0], ["Ni", "1c", 0.5, 0.5, 0], ["Ni", "2e", 0, 0.5, 0.5], ["Ni", "2h", 0.5, 0.5, 0.3301], ["Ni", "4i", 0, 0.5, 0.1612]], "relaxed_in": "r²SCAN", "before_relaxation": {"source": "a calculated one from the Alexandria database", "space_group": "P4/mmm", "cell": {"a": 3.719, "c": 11.131}, "sites": [["Hf", "2g", 0, 0, 0.3322], ["Ta", "1a", 0, 0, 0], ["Ni", "1c", 0.5, 0.5, 0], ["Ni", "2e", 0, 0.5, 0.5], ["Ni", "2h", 0.5, 0.5, 0.3305], ["Ni", "4i", 0, 0.5, 0.1615]]}}, "notes_on_the_results": {"notes": ["No lower state came from starting with parallel or opposed spins."]}, "run_times": {"relaxation_and_ground_state": ["The learned potential PET-OMat, first guess at the structure, which DFT may not use (12 atoms): 12 s on 4 vCPUs (AMD EPYC).", "r²SCAN single point, 14 runs (12 atoms): from 15 s (64 k-points, spin-polarised) to 66 s (200 k-points, spin-polarised, light settings) on 4 vCPUs (Intel Xeon), summing to 9.0 min.", "r²SCAN relaxation (12 atoms, 256 k-points, 5 steps): 15 s on 16 vCPUs (Intel Xeon).", "r²SCAN single point with band energies (12 atoms, 288 k-points, bands at 149 k-points): 21 s on 16 vCPUs (Intel Xeon).", "r²SCAN single point with density of states (12 atoms, 128 k-points, 1,024-point k-mesh for the density of states): 30 s on 4 vCPUs (Intel Xeon).", "r²SCAN+SOC single point with density of states (12 atoms, 128 k-points, 1,024-point k-mesh for the density of states): 64 s on 16 vCPUs (Intel Xeon).", "Together these used 66 vCPU-minutes."]}}